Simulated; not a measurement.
{"formula": "Be2PN3", "space_group": "Cmc2_1", "property": "point defect", "of": {"defect": "Li on Be's site"}, "method": {"name": "DD-RSH-CAM supercell at one k-point, with the atoms held where r²SCAN left them after a search in PBEsol, and corrected for its size", "program": "VASP 6.6.1, with our DFT code for the band gap and the permittivities, and pydefect 0.10.1 for the correction", "known_error": "Four deep acceptors' levels were 0.4 to 1.2 eV deeper than measured."}, "notes": ["Charges from +1 to −1 were calculated, in a supercell of 96 atoms whose images lie 9.7 Å apart. There, at one mean-value k-point, away from Γ, VASP relaxed eight defect structures with PBEsol, and then, with r²SCAN, the best at each charge that the defect held. A relaxation stops, often at its first step in the second functional, once it is predicted to gain under 4 meV more in the first or 8 meV in the second, and that gain is counted. One that runs out of steps may have up to 50 meV left. The size correction (after Kumagai and Oba) uses a static permittivity of 8.3 to 9.4 by axis.", "Only the nearest neighbours are listed, so longer bonds may be left out.", "The remaining notes are on the crystal's structure and ground state.", "The gap in r²SCAN is typically 20 to 30% too narrow, by our tests."], "caution": "Some of these results are doubtful; see the notes after them.", "values": {"host_band_gap_eV": 7.32, "stable_charges": [0, -1], "further_charges_may_be_stable": true, "transition_levels": [{"charges": "0/-1", "above_valence_band_eV": 1.58, "below_conduction_band_eV": 5.74}]}, "structure": {"cell": {"a": 8.428, "b": 4.873, "c": 4.564}, "sites": [["Be", "8b", 0.1714, 0.1613, 0], ["P", "4a", 0, 0.3236, 0.484], ["N", "4a", 0, 0.3509, 0.8554], ["N", "8b", 0.16, 0.1733, 0.3794]], "relaxed_in": "r²SCAN", "starting_structure": "a calculated one, made by putting other elements into a structure from the Materials Project or the Crystallography Open Database and relaxing it with the learned potential PET-OMat"}, "ground_state": {"method": "r²SCAN", "program": "our DFT code", "energy_above_hull_meV_per_atom": 0, "magnetic_order": "none"}, "notes_on_the_results": {"notes": ["VASP then ran DD-RSH-CAM on three of the defect's structures and on the perfect cell, with the atoms held. Those are the states that were stable in r²SCAN or might become so, and the hybrid hasn't tested any other charge. The valence-band top is the perfect cell's highest level, moved by r²SCAN's step from its k-point to the true top, and the gap of 7.3 eV is DD-RSH-CAM's by our DFT code. DD-RSH-CAM's share of exact exchange falls from 100% at short range to 23% at long range, which is the inverse of the crystal's electronic permittivity, and is half way between at 0.3 Å.", "As the Fermi level rises through the gap, the defect's charge goes from 0 to −1. (0/−1) lies 1.58 eV above the valence-band top and 5.74 eV below the conduction-band bottom. No positive state was found to be stable in the gap (but no starting structure put a second hole into the first one's distortion).", "Counting from the valence-band top, the study from r²SCAN's energies, in HSE06's gap of 6.3 eV, has (0/−1) at 1.37 eV. That puts (0/−1) 4.96 eV below HSE06's conduction-band bottom. That study's energy at a charge of 0 isn't plain r²SCAN's, whose self-interaction tends to spread a carrier. The trapped hole's energy is taken from its orbital, as calculated in the same structure without that carrier.", "At a charge of −1, it has 4 N at 1.87 to 1.96 Å, where Be had 4 N at 1.72 to 1.84 Å. At a charge of 0, with one unpaired electron and 62% of the atoms' spin on one N, it has 4 N at 1.86 to 1.98 Å, where Be had 4 N at 1.72 to 1.84 Å.", "At a charge of 0, DD-RSH-CAM leaves a force of 0.8 eV/Å, net of any in the perfect cell, on an atom, so that state might gain up to some tenths of an eV by relaxing. With self-interaction taken out, the study in r²SCAN traps a hole 1.37 eV from the valence-band top, at a charge of 0. Methods can differ by half an eV or more on such a carrier, even on one structure."]}, "run_times": {"this_property": ["Our DFT code, r²SCAN DFPT permittivity and Born charges with their ground state (12 atoms, 90 k-points, further k-points of its own for the field's response): 6 s on 16 vCPUs (AMD EPYC).", "Our DFT code, RPA@r²SCAN dielectric matrix at one q-point with its ground state (12 atoms, 6 k-points, 841 empty bands, 150 eV screening cutoff): 24 s on 4 vCPUs (Intel Xeon).", "Our DFT code, DD-RSH-CAM single point (12 atoms, 64 k-points): 21 s on 16 vCPUs (Intel Xeon).", "Our DFT code, DD-RSH-CAM's screened stand-in single point with band energies (12 atoms, 64 k-points, bands at 4 k-points): 24 s on 16 vCPUs (Intel Xeon).", "Our DFT code, r²SCAN single point (12 atoms, 90 k-points): 3 s on 4 vCPUs (AMD EPYC 9R45).", "Our DFT code, HSE06 single point with band energies (12 atoms, 64 k-points, bands at 4 k-points): 15 s on 16 vCPUs (AMD EPYC).", "Our DFT code, r²SCAN single point with band energies (12 atoms, 216 k-points, bands at 4 k-points): 4 s on 4 vCPUs (AMD EPYC 9R45).", "Our DFT code, r²SCAN DFPT Γ-point phonons, permittivity and Born charges with their ground state (12 atoms, 90 k-points, further k-points of its own for the field's response): 14 s on 16 vCPUs (AMD EPYC).", "pydefect, finite-size charge corrections, 17 runs: 2 to 3 s each on 4 vCPUs, summing to 35 s.", "Its runs, timed or not, include those on the perfect crystal, and the semilocal search for the defect's structures."]}}